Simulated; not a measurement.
{"fragment": "OH", "formula": "HO", "covered_by": "I*, 6 in the cell, or 5.3 a nm²", "face": "Mo(110)", "about": "Part of a network of reactions for the thermal atomic layer deposition of Mo on itself. The slab was cut from the crystal at rev-vdW-DF2's lattice (a = 3.149 Å), and is 6.7 Å thick, with its lowest 50% of atoms held. In rev-vdW-DF2's tests of this slab with Cl, CO and an adatom, a finer k-mesh than the energies' moved an energy of adsorption by up to 0.03 eV (1.5%), a wider cell (where the site was the same) by 0.02 eV (0.8%), and more held layers by 0.02 eV (0.9%), where the percentages are of those energies' mean size. ", "method": "Plane-wave PAW DFT in our DFT code. rev-vdW-DF2 made the structures and vibrations, from starts that learned potentials proposed, and r²SCAN+rVV10, optB88-vdW and RPBE are single points on those structures. optB88-vdW is close kin to rev-vdW-DF2, so their agreement shows little. RPBE has no dispersion, so it binds large fragments too weakly, to the slab and to each other. A star marks what is adsorbed. Energies are electronic, with no zero-point energy unless they say so. PET-MAD ran with D3 dispersion. The slab is Mo64, with its lowest 32 atoms held, in a cell of 1.12 nm² by 22.5 Å, with a dipole correction. Its k-mesh is 2×2 shifted for structures and 3×3 for energies, which are extrapolated from a Gaussian smearing of 0.2 eV. Each energy had a search for lower electronic states. rev-vdW-DF2's also tested for a magnet, and the other methods have spin only where it found one. In a bond or a structure the slab's atoms are marked (s) and the layer's (l), and z is from the slab's highest atom under the layer alone. Atoms count as bonded within 1.22 times the sum of their covalent radii plus 0.1 Å, and hollows of different stacking aren't told apart. Wavenumbers are with the slab held still, so by the reduced mass the stretch of a bond to one of its atoms is too low, by up to about half where that atom is much the lighter. The layer is held still too, so the stretch of a heavy atom's bond to one of its light atoms can be several times too low. The layer's copies are spectators, and whatever the equation names is added to them. Every structure has that same count, which stay whole on the slab but are arranged anew, and its energy is taken against the layer alone, as its own search arranged it, which needn't be the lowest way. What is added can squeeze the spectators into the rest of a small cell, which can cost more than on a wide face at this coverage. Only a metal atom that is added, bare or in a complex, may bond to spectators, and not if one of its ligands is their like. Any other bond to one counts as another species, and so as another step. Whether such a layer would form, or last at a process's temperature, isn't tested here.", "the_layer_alone_in_rev-vdW-DF2": {"copies_by_their_bonds": {"I to 3 Mo": 6}}, "known_errors": ["Against 9 binding energies of H, O and small molecules on Ru, Rh and Ir, derived from measurements, the mean absolute error was 0.33 eV (29% of the mean size) in rev-vdW-DF2, 0.49 (43%) in r²SCAN+rVV10, 0.33 (29%) in optB88-vdW and 0.29 (25%) in RPBE. In rev-vdW-DF2, all of them were too strong. RPBE's error is mostly that of NH₃ and two alkanes, which it binds too weakly or not at all. In rev-vdW-DF2, 7 differences between them of over 0.2 eV (0.61 on average) were 25% off, and 100% had the right sign. So rev-vdW-DF2 missed our pass mark (0.2 eV and 25%, with differences under 50% off and 85% right in sign). Trends between faces are barely tested. No measured case had a halogen, a precursor or a large ligand, or was on Mo or a compound.", "That check is of clean faces. Among spectators only two values were checked, water's binding among O on Ru and CO's barrier to burning among O on Rh (with 0.44 of a layer, against the measured 0.5), and the mean absolute error was 0.18 eV (20% of the mean size) in rev-vdW-DF2, 0.33 (37%) in r²SCAN+rVV10, 0.18 (21%) in optB88-vdW and 0.27 (30%) in RPBE. These are too few for a pass.", "A lower arrangement may exist. A fragment that is no step's reactant has seldom had such a start.", "Of 161 random states and tops on covered faces, a search twice as long from another seed found one lower by over 0.1 eV for 29 (18%), by 1.12 eV at most, and only a higher one for 25. It found one for 1 of the 2 that had none.", "In 14 random cases with no spin in the narrower cells, VASP's r²SCAN+rVV10 gave the saddles' heights over their two ends within 0.008 eV of this program's on average (1.0% of their mean size), and 0.04 eV at worst."], "search": "The learned potential PET-MAD relaxed 72 starts, and then 32 changes to the lowest. Some were set aside, as it bonded to a spectator (12 starts). Another learned potential relaxed the lowest again. DFT relaxed 5 of the proposed structures.", "reaction": "H2O(g) → OH* + 0.5 H2(g)", "its_energy_eV": {"covered": {"rev-vdW-DF2": -0.98, "r²SCAN+rVV10": -1.11, "optB88-vdW": -1.02, "RPBE": -0.34, "range": "0.77 eV, 89% of their mean size (0.13 eV without RPBE)", "signs": "agree"}, "clean": {"rev-vdW-DF2": -1.41, "r²SCAN+rVV10": -1.56, "optB88-vdW": -1.47, "RPBE": -0.88}}, "rise_from_the_clean_face_eV": {"rev-vdW-DF2": 0.43, "r²SCAN+rVV10": 0.45, "optB88-vdW": 0.44, "RPBE": 0.54, "range": "0.11 eV, 24% of their mean size (0.02 eV without RPBE)", "signs": "agree"}, "in_rev-vdW-DF2": {"bonded": "O to 3 Mo", "bonded_on_the_clean_face": "O to 3 Mo", "bonds_to_the_slab_Å": {"O1–Mo(s)": [2.1, 2.21, 2.21]}, "own_bonds_Å": {"O1–H2": 0.97}, "bader_charge_e": -0.63, "bader_charges_e": {"O1": -1.2, "H2": 0.58}, "work_function_eV": {"the_layer_alone": 4.17, "with_it": 3.99}, "wavenumbers_cm-1": "274 289 460 575 593 3596", "to_the_nearest_spectators_Å": ["O1–I(l) 3.25", "O1–I(l) 3.56", "O1–I(l) 4.30"], "structure_Å": "O1 0.00 0.00 1.36; H2 -0.02 0.06 2.33; Mo(s) 1.58 0.77 0.02; Mo(s) -0.25 -1.78 0.06; Mo(s) -1.23 0.84 -0.12; I(l) 1.18 -2.89 2.26; I(l) 3.15 1.35 2.34; I(l) -0.20 4.19 2.31"}, "run_times": ["a search for a fragment's layers with the learned potential PET-MAD (74 atoms): 528 s on 16 vCPUs (AMD EPYC).", "anneals by molecular dynamics, and relaxations with a learned potential, and not DFT (70 atoms): 91 s on one shared H100.", "relaxations with a learned potential, and not DFT, 2 runs (70 to 72 atoms): 1 s each on one shared H100.", "rev-vdW-DF2 relaxation of a slab in our DFT code, 10 runs (70 to 72 atoms): 46 to 216 s each on 16 vCPUs (AMD EPYC, Intel Xeon).", "rev-vdW-DF2 single point on a slab in our DFT code, with a search for lower electronic states, 3 runs (70 to 72 atoms): 26 to 332 s each on 16 vCPUs (AMD EPYC).", "a search for a fragment's poses with the learned potential PET-MAD (66 atoms): 62 s on 16 vCPUs (AMD EPYC).", "a search for a fragment's poses among spectators with the learned potential PET-MAD (72 atoms): 184 s on 16 vCPUs (Intel Xeon).", "r²SCAN+rVV10 single point on a slab in our DFT code, with a search for lower electronic states, 2 runs (70 to 72 atoms): 180 to 207 s each on 16 vCPUs (AMD EPYC, Intel Xeon).", "optB88-vdW single point on a slab in our DFT code, with a search for lower electronic states, 2 runs (70 to 72 atoms): 42 to 65 s each on 16 vCPUs (AMD EPYC).", "RPBE single point on a slab in our DFT code, with a search for lower electronic states, 2 runs (70 to 72 atoms): 35 to 62 s each on 16 vCPUs (AMD EPYC).", "rev-vdW-DF2 force constants of an adsorbate by finite differences in our DFT code (72 atoms): 163 s on 16 vCPUs (AMD EPYC)."]}